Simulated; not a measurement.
{"formula": "C5H6N2S", "space_group": "C2/c", "property": "Bader charges", "method": {"name": "r²SCAN+rVV10, with Bader's analysis of the density", "program": "our DFT code", "known_error": "In our tests on over 100 crystals, our DFT code's and VASP's mean charges of an element differed by 0.01 e in the median, and by about 0.3 e at most, in perchlorates, where our DFT code's match a calculation with all the electrons."}, "notes": ["Sites are numbered by element in the order of the structure's list, and are given only where an element's atoms differ by 0.05 e or more.", "A Bader charge is not an oxidation state: in a salt it's usually smaller, and in an alloy it also counts how the atoms share the space.", "Our own script averages the atoms' charges, and gives any maximum of the density on a bond between two like atoms of a non-metal or metalloid to those atoms.", "The remaining notes are on the crystal's structure and ground state.", "In a crystal of molecules, the gap in r²SCAN+rVV10 was typically 35 to 45% narrower than by G₀W₀ in our tests."], "structure": {"cell": {"a": 16.227, "b": 7.289, "c": 9.614, "beta": 100.71}, "sites": [["C", "8f", 0.0238, 0.2159, 0.4392], ["C", "8f", 0.0868, 0.1148, 0.3952], ["C", "8f", 0.1342, 0.2202, 0.6162], ["C", "8f", 0.1563, 0.1172, 0.506], ["C", "8f", 0.1799, 0.2624, 0.7549], ["H", "8f", 0.0182, 0.3468, 0.6316], ["H", "8f", 0.0394, 0.2466, 0.1133], ["H", "8f", 0.0824, 0.0452, 0.295], ["H", "8f", 0.2164, 0.0524, 0.5072], ["H", "8f", 0.2103, 0.287, 0.1088], ["H", "8f", 0.2141, 0.3725, 0.279], ["N", "8f", 0.0531, 0.2787, 0.5709], ["N", "8f", 0.2416, 0.2978, 0.2105], ["S", "8f", 0.1359, 0.3884, 0.871]], "relaxed_in": "r²SCAN+rVV10", "starting_structure": "a measured one from the Crystallography Open Database"}, "values": {"mean_charges_e": {"C": 0.22, "H": 0.28, "N": -1.32, "S": -0.17}, "charges_of_unlike_sites_e": {"C1": 0.44, "C2": -0.02, "C3": 0.41, "C4": -0.06, "C5": 0.35, "H1": 0.48, "H2": 0.1, "H3": 0.07, "H4": 0.09, "H5": 0.47, "H6": 0.46, "N1": -1.34, "N2": -1.29}, "mean_basin_volumes_Å3": {"C": 10.2, "H": 4.7, "N": 15.3, "S": 29.7}}, "ground_state": {"method": "r²SCAN+rVV10", "program": "our DFT code", "energy_above_hull_meV_per_atom": 157, "magnetic_order": "none"}, "notes_on_the_results": {"notes": ["The remaining notes are on the crystal's structure and ground state.", "Its volume ends 6% smaller than in the measured structure from which it began. The calculation leaves out thermal and zero-point expansion."]}, "run_times": {"this_property": ["Our DFT code, r²SCAN+rVV10 single point with Bader charges (56 atoms, 72 k-points): 22 s on 16 vCPUs (AMD EPYC)."]}}